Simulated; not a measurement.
{"formula": "C37H28O4", "space_group": "I-4", "property": "electric field gradients and quadrupole couplings", "method": {"name": "r²SCAN+rVV10", "program": "dft", "known_error": "In our tests on 74 crystals, 83 quadrupole couplings of various elements lay typically 10% from the measured ones, and within 25% four times in five, though small ones can be far off."}, "notes": ["The gradients are for atoms at rest. Vzz is the tensor's principal value of largest size. A coupling is the size of eQVzz/h, for the isotope's tabulated quadrupole moment Q (Stone, IAEA, INDC(NDS)-0833, 2021). A site's number counts its element's sites in the structure's order.", "Our tests had no ²H. Where water or a CH₃, NH₃ or NH₄ group turns, a measured coupling is an average, and can be far smaller.", "The remaining notes are on the crystal's structure and ground state.", "In a crystal of molecules, the gap in r²SCAN+rVV10 was typically 35 to 45% narrower than by G₀W₀ in our tests."], "structure": {"cell": {"a": 12.924, "c": 8.466}, "sites": [["C", "2a", 0, 0, 0], ["C", "8g", 0.0244, 0.3234, 0.1485], ["C", "8g", 0.0119, 0.9042, 0.8961], ["C", "8g", 0.0152, 0.2633, 0.6881], ["C", "8g", 0.0364, 0.3487, 0.5946], ["C", "8g", 0.0522, 0.6542, 0.0742], ["C", "8g", 0.0891, 0.1852, 0.7036], ["C", "8g", 0.1311, 0.3581, 0.5152], ["C", "8g", 0.1826, 0.1915, 0.6205], ["C", "8g", 0.2035, 0.2771, 0.5281], ["H", "8g", 0.0213, 0.591, 0.5822], ["H", "8g", 0.017, 0.8345, 0.9685], ["H", "8g", 0.0583, 0.7412, 0.7487], ["H", "8g", 0.0905, 0.305, 0.2179], ["H", "8g", 0.0817, 0.9116, 0.8236], ["H", "8g", 0.1287, 0.7623, 0.3682], ["H", "8g", 0.2174, 0.7765, 0.0346], ["O", "8g", 0.0776, 0.1011, 0.7968]], "relaxed_in": "r²SCAN+rVV10", "starting_structure": "a measured one from the Crystallography Open Database"}, "values": {"sites": {"C1": {"Vzz_1e21_V_per_m2": -0.077, "asymmetry": 0.0}, "C2": {"Vzz_1e21_V_per_m2": -2.28, "asymmetry": 0.18}, "C3": {"Vzz_1e21_V_per_m2": 4.43, "asymmetry": 0.27}, "C4": {"Vzz_1e21_V_per_m2": 2.13, "asymmetry": 0.24}, "C5": {"Vzz_1e21_V_per_m2": 3.05, "asymmetry": 0.13}, "C6": {"Vzz_1e21_V_per_m2": -2.48, "asymmetry": 0.11}, "C7": {"Vzz_1e21_V_per_m2": -3.64, "asymmetry": 0.06}, "C8": {"Vzz_1e21_V_per_m2": -1.58, "asymmetry": 0.66}, "C9": {"Vzz_1e21_V_per_m2": 2.29, "asymmetry": 0.26}, "C10": {"Vzz_1e21_V_per_m2": 2.85, "asymmetry": 0.18}, "H1": {"Vzz_1e21_V_per_m2": 2.84, "asymmetry": 0.07, "isotope": "2H", "quadrupole_coupling_size_MHz": 0.196, "highest_NQR_line_MHz": 0.15}, "H2": {"Vzz_1e21_V_per_m2": 2.57, "asymmetry": 0.06, "isotope": "2H", "quadrupole_coupling_size_MHz": 0.177, "highest_NQR_line_MHz": 0.136}, "H3": {"Vzz_1e21_V_per_m2": 2.9, "asymmetry": 0.09, "isotope": "2H", "quadrupole_coupling_size_MHz": 0.201, "highest_NQR_line_MHz": 0.155}, "H4": {"Vzz_1e21_V_per_m2": 3.25, "asymmetry": 0.01, "isotope": "2H", "quadrupole_coupling_size_MHz": 0.225, "highest_NQR_line_MHz": 0.169}, "H5": {"Vzz_1e21_V_per_m2": 2.63, "asymmetry": 0.08, "isotope": "2H", "quadrupole_coupling_size_MHz": 0.182, "highest_NQR_line_MHz": 0.14}, "H6": {"Vzz_1e21_V_per_m2": 2.84, "asymmetry": 0.07, "isotope": "2H", "quadrupole_coupling_size_MHz": 0.196, "highest_NQR_line_MHz": 0.151}, "H7": {"Vzz_1e21_V_per_m2": 2.86, "asymmetry": 0.06, "isotope": "2H", "quadrupole_coupling_size_MHz": 0.197, "highest_NQR_line_MHz": 0.151}, "O": {"Vzz_1e21_V_per_m2": 17.2, "asymmetry": 0.66, "Vzz_axis": "at 30° to its shortest bond (to C)", "isotope": "17O", "quadrupole_coupling_size_MHz": 10.7, "highest_NQR_line_MHz": 2.98}}}, "ground_state": {"method": "r²SCAN+rVV10", "program": "dft", "energy_above_hull_meV_per_atom": 323, "magnetic_order": "none"}, "notes_on_the_results": {"notes": ["By Löwdin's projections, O's p orbital along the axis of Vzz holds 1.25 electrons, and the two across it 1.73 each on average. These counts move charge from anions to cations, so they compare only between sites with like neighbours, and to about 0.03 electron. In our tests such counts followed large changes of a gradient, but not always those of about 10%.", "The remaining notes are on the crystal's structure and ground state.", "Its volume ends 7% smaller than in the measured structure from which it began. The calculation leaves out thermal and zero-point expansion."]}, "run_times": {"this_property": ["r²SCAN+rVV10 single point with electric field gradients (69 atoms, 48 k-points): 22 s on 16 vCPUs (AMD EPYC).", "r²SCAN+rVV10 single point (69 atoms, 48 k-points): 39 s on 16 vCPUs (AMD EPYC).", "Together these used 16 vCPU-minutes."]}}